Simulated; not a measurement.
{"formula": "Ru2HfSn", "space_group": "Fm-3m", "property": "relaxed structure and ground state", "method": {"name": "optB88-vdW", "program": "VASP 6.6.1", "in_general": "The crystal is relaxed with density functional theory in VASP, a plane-wave PAW code, using optB88-vdW, a nonlocal van der Waals functional, with spin. DFT starts from a learned potential's guess (PET-MAD or PET-OMat) where that lies near the starting structure, and from the starting structure too where the guess goes far. A few collinear magnetic orders are tried wherever a moment survives, and the relaxation keeps the starting symmetry unless such an order lowers it. All this is at 0 K, for perfectly ordered crystals, without zero-point energy, spin–orbit coupling or a Hubbard U. VASP gives the energies, forces and stresses, and our own optimiser moves the atoms and the cell, with the stress corrected for the finite cutoff."}, "values": {"volume_Å3_per_atom": 16.68, "density_g_per_cm3": 12.43, "formation_energy_eV_per_atom": -0.591, "band_gap_eV": 0.0, "magnetic_order": "none"}, "structure": {"cell": {"a": 6.438}, "sites": [["Ru", "8c", 0.25, 0.25, 0.25], ["Hf", "4a", 0, 0, 0], ["Sn", "4b", 0.5, 0.5, 0.5]], "relaxed_in": "optB88-vdW", "starting_structure": "a calculated one from the Materials Project", "before_relaxation": {"space_group": "Fm-3m", "cell": {"a": 6.402}, "sites": [["Ru", "8c", 0.25, 0.25, 0.25], ["Hf", "4a", 0, 0, 0], ["Sn", "4b", 0.5, 0.5, 0.5]]}}, "notes_on_the_results": {"notes": ["Relaxed Ru₂HfSn: space group Fm-3m, 4 atoms in the primitive cell, 16.68 Å³ per atom, 12.43 g/cm³", "Neighbours: Ru has 4 Sn at 2.79 Å, 4 Hf at 2.79 Å and 6 Ru at 3.22 Å. Hf has 8 Ru at 2.79 Å and 6 Sn at 3.22 Å. Sn has 8 Ru at 2.79 Å and 6 Hf at 3.22 Å.", "Formation energy: −0.591 eV per atom, from hcp Ru (space group P6_3/mmc), hcp Hf (space group P6_3/mmc) and grey Sn (space group Fd-3m).", "Magnetism: no moments. No lower state came from starting with parallel spins.", "Band gap (optB88-vdW): none, as the valence and conduction bands overlap, by at least 0.28 eV. The density of states at the Fermi level, averaged over about 0.1 eV, is 0.07 per eV per atom."]}, "run_times": {"this_calculation": ["The learned potential PET-MAD, first guess at the structure, which DFT may not use (4 atoms): 13 s on 4 vCPUs (AMD EPYC).", "VASP, optB88-vdW single point, 3 runs (4 atoms, light settings): from 22 s (7×7×7 k-mesh) to 42 s (7×7×7 k-mesh, spin-polarised) on 16 vCPUs, summing to 89 s.", "The learned potential PET-OMat, finite-difference Hessian to precondition DFT's relaxation, 2 runs (4 atoms): 10 s each on 4 vCPUs (AMD EPYC).", "VASP, optB88-vdW relaxation, 2 runs (4 atoms, 3 steps): 1.7 min (12×12×12 k-mesh) and 1.8 min (7×7×7 k-mesh) on 16 vCPUs (AMD EPYC).", "VASP, optB88-vdW single point with band energies (4 atoms, 9×9×9 k-mesh, bands at 259 k-points): 68 s on 16 vCPUs (Intel Xeon).", "Together these used 1.7 vCPU-hours."]}}